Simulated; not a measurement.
{"material": "amorphous SiO₂/largely crystalline HfO₂ with an oxide layer of 50% V and 50% W", "family": "dipole layers between amorphous silica and largely crystalline hafnia", "design": {"dopant": "V", "codopant": "W", "share": 50}, "added_cations_1e14_per_cm2": {"V": 3.63, "W": 3.63}, "method": "Learned potentials made this structure. NEP89 quenched the two films, and PET-MAD relaxed them, and then, with every mass set to 25 u, melted the middle of the stack at 5000 K, held it at 3200 K for 4.5 ps, cooled it to 1400 K in 9 ps and then to 100 K, and relaxed it. r²SCAN at 500 eV (PAW, Γ point, dipole correction) then relaxed it for up to 12 steps, towards 0.12 eV/Å. Atoms tagged 0 stayed where the potentials put them, and those tagged 2 moved as one body. The undoped stacks' and crystalline oxides' values were calculated beforehand in the DFT code, with the same PAW files. A threshold shift is the vacuum step of a blank, which is the same stack with a layer of HfO₂, less this stack's. Each film's order is measured by the strongest Bragg peak of its outermost 12 cations, which is 1 in a perfect crystal. With only that many atoms, even a glass has a sizeable peak by chance. They are mostly atoms that are held during the melt, so either film can be less ordered nearer the layer. A cell counts only if a chain of bonds to oxygen joins the silica to the hafnia. By our own rule, a bond is within 1.25 times the sum of two covalent radii, or 3.1 Å for Ag, Cd, Hg, Tl, Pb, Bi and Po. This test wasn't applied to the blank's cells, or to those of the check against measurements.", "check_against_measurements": "This method missed its check: for six elements, differences between mean shifts were 0.32 V off, where 0.25 was allowed and predicting no change gives 0.44. That supports a large change's direction, and not its size. The other quantities are unchecked. No measured shift was compared for V. No measured shift was compared for W.", "limits": "There is no silicon channel, gate metal or fixed charge, and the layer was put at the interface by hand. The potentials have no explicit long-range electrostatics. PET-MAD's energies favour large dipoles more than r²SCAN's do, so it probably exaggerates differences between layers. The slab's free faces can set its gap. The melt's height is fixed by an assumed volume for each oxide, which the added thickness mostly repeats.", "zero_of_the_shifts": "The blank only adds HfO₂ to HfO₂, which should shift nothing, yet its vacuum step lies 0.26 ± 0.05 V from that of the stack with no layer, for an unknown cause. So the zero of these shifts is unsure by about that much, and those from the blank were mostly more negative than the measured ones. This layer's mean shift is negative from the blank and positive from the stack with no layer, so the calculation doesn't show which way it moves a threshold.", "threshold_shift_of_all_cells_V": {"mean": -0.227, "standard_error": 0.069, "cells": 107, "mean_from_the_stack_with_no_layer": 0.031}, "r2SCAN": {"vacuum_step_hafnia_less_silica_eV": -0.87, "slab_gap_eV": 2.325, "highest_filled_state_shares": {"Si": 0.0, "O": 0.94, "Hf": 0.05, "V": 0.0, "W": 0.0}, "lowest_empty_state_shares": {"Si": 0.0, "O": 0.3, "Hf": 0.04, "V": 0.51, "W": 0.15}, "threshold_shift_V": -1.047, "largest_force_left_eV_per_angstrom": 0.091, "dopants": {"V": {"effective_coordination_number": 3.8, "oxygen_bond_angstrom": 1.704, "share_of_its_oxygens_on_Si": 0.06, "share_of_its_oxygens_on_Hf": 0.75}, "W": {"effective_coordination_number": 4.46, "oxygen_bond_angstrom": 1.833, "share_of_its_oxygens_on_Si": 0.06, "share_of_its_oxygens_on_Hf": 0.72}}, "strongest_Bragg_peak_of_the_outermost": {"Hf": 1.0, "Si": 0.51}, "fewest_bonds_to_cut_to_part_the_films": 4, "Si_O_Si_bridges": 46, "oxygens_on_one_Si": 4, "O_O_bonds": 0}, "structure_from_the_learned_potentials": {"cell_angstrom": [10.5, 10.5, 30.0], "elements": "Si Si O O Si O Si O O O O O Si O O O Si O O O O Si O O Si O O O O O Si O O O O O O Si O O Si O O O Si O O O O O O Si O Si O O O Si O Si Si O Si Si Si Si Si O Si O Si O O O O Hf O Hf O O Hf O O Hf Hf Hf O Hf Hf O Hf O O O O O O O O Hf Hf O O O Hf Hf O Hf O O O O O Hf O O Hf Hf O O O Hf O O O O O Hf O O O Hf Hf O O O O Hf Hf Hf O O O O O O V O V O O O O W O O V O O W W W O O O O O V O O O O O O", "tags": "111011001010100101001111001110011000111011100111001000000111101000000110222122221111121121111222212122212212221121122211112111211122212211212121111111111111111111111111111111", "positions_angstrom": [[9.767, 8.594, 12.611], [9.059, 5.725, 12.243], [9.641, 8.143, 9.496], [8.092, 8.083, 7.572], [0.038, 2.088, 8.752], [8.172, 8.678, 13.139], [3.524, 4.917, 7.597], [3.116, 3.634, 6.653], [1.574, 9.384, 9.7], [4.098, 6.416, 5.106], [3.89, 3.218, 11.089], [0.769, 2.7, 5.676], [10.458, 9.545, 9.832], [2.774, 8.664, 6.076], [2.64, 6.227, 7.238], [7.647, 1.63, 9.548], [5.498, 5.743, 5.738], [10.44, 2.699, 10.246], [1.29, 6.825, 5.15], [4.812, 10.078, 5.67], [3.944, 8.453, 10.13], [4.382, 4.598, 10.397], [9.948, 7.064, 12.061], [3.544, 0.543, 10.576], [6.309, 0.128, 5.864], [5.06, 5.32, 7.244], [5.836, 8.077, 11.927], [4.305, 6.007, 11.221], [3.368, 4.693, 9.156], [6.863, 2.955, 7.307], [2.055, 2.389, 6.633], [5.116, 1.938, 9.03], [4.189, 5.686, 16.12], [10.346, 6.828, 7.491], [1.585, 2.335, 8.191], [8.13, 5.674, 8.585], [10.096, 9.678, 11.43], [7.359, 1.323, 11.123], [5.85, 1.733, 11.53], [6.619, 6.899, 5.682], [9.968, 2.789, 11.797], [10.179, 0.451, 8.962], [6.117, 6.995, 9.619], [3.594, 10.123, 8.105], [2.75, 7.057, 5.845], [7.863, 5.694, 11.161], [5.956, 4.432, 9.915], [7.317, 10.222, 11.36], [6.418, 1.572, 5.105], [9.166, 7.465, 5.25], [8.485, 2.112, 11.953], [3.431, 10.082, 6.498], [10.021, 4.987, 5.739], [7.791, 7.989, 5.964], [2.642, 0.963, 6.135], [6.151, 4.342, 5.13], [6.517, 0.387, 7.449], [5.002, 7.415, 10.73], [5.53, 1.749, 15.149], [3.142, 9.765, 9.617], [4.552, 1.821, 10.556], [9.66, 3.036, 7.66], [7.016, 5.651, 9.793], [9.029, 7.041, 8.411], [10.364, 6.546, 5.88], [6.956, 3.012, 5.674], [6.589, 1.735, 8.334], [8.534, 3.008, 5.278], [9.867, 3.431, 6.085], [9.92, 4.375, 12.147], [6.756, 9.244, 12.519], [7.341, 9.453, 5.411], [5.954, 7.401, 24.889], [8.346, 9.15, 22.882], [3.146, 0.4, 24.837], [2.608, 2.417, 20.897], [5.625, 2.151, 23.078], [9.763, 0.397, 23.367], [5.953, 0.401, 24.89], [3.097, 9.152, 22.88], [9.113, 9.261, 20.457], [1.891, 4.184, 20.536], [9.382, 0.652, 19.109], [8.649, 2.134, 20.389], [6.552, 1.654, 16.96], [7.098, 9.15, 24.467], [7.012, 9.117, 20.616], [1.45, 8.756, 15.426], [4.512, 7.401, 23.363], [5.913, 9.978, 16.164], [2.685, 9.254, 20.766], [3.796, 0.961, 16.722], [10.192, 6.197, 19.159], [5.625, 5.65, 23.077], [3.096, 2.152, 22.88], [0.704, 0.397, 24.893], [3.096, 5.654, 22.88], [3.953, 1.998, 19.362], [8.394, 3.902, 24.841], [5.648, 5.595, 17.482], [1.85, 5.648, 24.468], [5.953, 3.902, 24.891], [0.374, 9.149, 23.08], [0.68, 8.696, 19.993], [7.099, 5.65, 24.468], [1.849, 2.148, 24.467], [4.894, 5.342, 19.356], [7.098, 2.15, 24.468], [0.704, 3.899, 24.895], [3.145, 3.9, 24.836], [7.266, 2.368, 18.788], [3.87, 7.497, 21.249], [8.346, 2.152, 22.883], [8.683, 5.458, 20.622], [9.227, 7.354, 21.238], [3.146, 7.401, 24.839], [9.762, 7.398, 23.368], [4.513, 3.902, 23.363], [0.818, 8.074, 17.232], [9.682, 3.843, 21.155], [8.202, 0.37, 16.76], [3.328, 5.604, 20.686], [0.374, 5.649, 23.081], [3.165, 1.032, 14.053], [1.84, 4.931, 17.365], [10.477, 2.571, 15.903], [0.373, 2.149, 23.082], [10.102, 1.176, 17.283], [4.316, 3.738, 21.257], [1.883, 0.56, 20.95], [0.706, 7.398, 24.892], [1.85, 9.147, 24.466], [9.762, 3.898, 23.368], [7.169, 4.092, 20.779], [8.395, 7.401, 24.842], [8.395, 0.399, 24.84], [8.432, 8.785, 18.528], [5.697, 3.39, 19.667], [4.513, 0.402, 23.364], [1.287, 1.918, 14.617], [5.624, 9.151, 23.077], [6.723, 1.302, 20.842], [8.346, 5.653, 22.882], [6.065, 7.14, 14.395], [7.17, 5.514, 16.118], [2.314, 3.692, 14.827], [7.495, 6.721, 14.906], [1.755, 6.671, 15.054], [0.842, 7.352, 18.81], [0.448, 2.077, 12.862], [9.815, 5.247, 16.375], [3.386, 9.26, 15.257], [6.124, 10.492, 18.528], [2.47, 5.212, 15.806], [7.779, 5.255, 18.547], [7.888, 3.021, 16.239], [6.008, 10.39, 20.28], [5.517, 3.563, 17.577], [5.688, 10.031, 13.507], [7.211, 9.045, 17.214], [8.754, 4.252, 17.268], [4.573, 0.218, 14.839], [8.112, 8.153, 15.895], [3.215, 9.725, 18.823], [2.371, 6.814, 19.275], [4.456, 10.435, 21.127], [0.839, 0.179, 15.826], [3.114, 0.83, 18.241], [1.523, 1.342, 18.204], [0.265, 8.82, 13.843], [8.415, 5.823, 13.724], [9.69, 3.143, 18.398], [6.106, 7.672, 17.642], [9.454, 0.483, 21.383]]}, "structure_after_r2SCAN": {"cell_angstrom": [10.5, 10.5, 30.0], "elements": "Si Si O O Si O Si O O O O O Si O O O Si O O O O Si O O Si O O O O O Si O O O O O O Si O O Si O O O Si O O O O O O Si O Si O O O Si O Si Si O Si Si Si Si Si O Si O Si O O O O Hf O Hf O O Hf O O Hf Hf Hf O Hf Hf O Hf O O O O O O O O Hf Hf O O O Hf Hf O Hf O O O O O Hf O O Hf Hf O O O Hf O O O O O Hf O O O Hf Hf O O O O Hf Hf Hf O O O O O O V O V O O O O W O O V O O W W W O O O O O V O O O O O O", "tags": "111011001010100101001111001110011000111011100111001000000111101000000110222122221111121121111222212122212212221121122211112111211122212211212121111111111111111111111111111111", "positions_angstrom": [[9.864, 8.6, 12.609], [9.122, 5.75, 12.223], [9.65, 8.146, 9.488], [8.092, 8.083, 7.572], [0.042, 2.076, 8.742], [8.273, 8.693, 13.138], [3.524, 4.917, 7.597], [3.116, 3.634, 6.653], [1.601, 9.37, 9.691], [4.098, 6.416, 5.106], [3.931, 3.236, 11.106], [0.769, 2.7, 5.676], [10.485, 9.538, 9.82], [2.774, 8.664, 6.076], [2.64, 6.227, 7.238], [7.66, 1.627, 9.535], [5.498, 5.743, 5.738], [10.461, 2.676, 10.234], [1.29, 6.825, 5.15], [4.812, 10.078, 5.67], [3.995, 8.498, 10.17], [4.407, 4.62, 10.41], [10.033, 7.073, 12.042], [3.541, 0.571, 10.573], [6.309, 0.128, 5.864], [5.06, 5.32, 7.244], [5.91, 8.075, 11.949], [4.33, 6.033, 11.229], [3.395, 4.701, 9.162], [6.863, 2.955, 7.307], [2.055, 2.389, 6.633], [5.124, 1.954, 9.033], [4.38, 5.672, 16.125], [10.346, 6.828, 7.491], [1.585, 2.335, 8.191], [8.13, 5.674, 8.585], [10.157, 9.684, 11.42], [7.391, 1.314, 11.112], [5.877, 1.71, 11.519], [6.619, 6.899, 5.682], [9.996, 2.794, 11.782], [10.198, 0.439, 8.941], [6.136, 7.015, 9.626], [3.594, 10.123, 8.105], [2.75, 7.057, 5.845], [7.898, 5.753, 11.17], [5.983, 4.453, 9.94], [7.379, 10.214, 11.339], [6.418, 1.572, 5.105], [9.166, 7.465, 5.25], [8.516, 2.111, 11.943], [3.431, 10.082, 6.498], [10.021, 4.987, 5.739], [7.791, 7.989, 5.964], [2.642, 0.963, 6.135], [6.151, 4.342, 5.13], [6.517, 0.387, 7.449], [5.043, 7.442, 10.756], [5.766, 1.754, 15.168], [3.162, 9.779, 9.626], [4.57, 1.833, 10.563], [9.66, 3.036, 7.66], [7.037, 5.675, 9.811], [9.029, 7.041, 8.411], [10.364, 6.546, 5.88], [6.956, 3.012, 5.674], [6.589, 1.735, 8.334], [8.534, 3.008, 5.278], [9.867, 3.431, 6.085], [9.949, 4.387, 12.084], [6.853, 9.24, 12.52], [7.341, 9.453, 5.411], [6.176, 7.43, 24.918], [8.568, 9.179, 22.911], [3.368, 0.43, 24.865], [2.876, 2.444, 20.921], [5.847, 2.18, 23.107], [9.985, 0.426, 23.396], [6.175, 0.431, 24.918], [3.318, 9.181, 22.908], [9.381, 9.296, 20.434], [2.152, 4.199, 20.562], [9.683, 0.728, 19.113], [8.908, 2.172, 20.405], [6.822, 1.703, 16.958], [7.319, 9.179, 24.495], [7.276, 9.273, 20.664], [1.614, 8.786, 15.394], [4.734, 7.43, 23.391], [6.155, 9.958, 16.159], [2.916, 9.307, 20.805], [4.067, 0.934, 16.738], [10.432, 6.224, 19.175], [5.847, 5.679, 23.106], [3.318, 2.181, 22.909], [0.926, 0.427, 24.921], [3.318, 5.683, 22.909], [4.186, 2.019, 19.354], [8.616, 3.931, 24.87], [5.818, 5.627, 17.501], [2.071, 5.677, 24.496], [6.175, 3.931, 24.92], [0.596, 9.179, 23.108], [0.966, 8.669, 19.989], [7.32, 5.679, 24.496], [2.071, 2.178, 24.496], [5.147, 5.362, 19.39], [7.32, 2.179, 24.496], [0.926, 3.928, 24.924], [3.366, 3.93, 24.864], [7.569, 2.429, 18.761], [4.059, 7.524, 21.245], [8.568, 2.181, 22.912], [8.935, 5.497, 20.634], [9.459, 7.401, 21.246], [3.368, 7.43, 24.867], [9.983, 7.428, 23.396], [4.734, 3.931, 23.392], [1.073, 8.107, 17.215], [9.929, 3.874, 21.17], [8.445, 0.394, 16.77], [3.583, 5.621, 20.7], [0.596, 5.678, 23.109], [3.372, 1.105, 14.073], [1.958, 4.968, 17.244], [10.743, 2.635, 15.889], [0.595, 2.178, 23.111], [10.332, 1.23, 17.26], [4.575, 3.755, 21.276], [2.11, 0.601, 20.954], [0.927, 7.428, 24.921], [2.072, 9.177, 24.495], [9.983, 3.928, 23.397], [7.433, 4.129, 20.798], [8.617, 7.43, 24.871], [8.617, 0.428, 24.869], [8.658, 8.847, 18.546], [5.981, 3.413, 19.693], [4.735, 0.431, 23.393], [1.446, 1.966, 14.548], [5.846, 9.181, 23.105], [6.907, 1.443, 20.804], [8.568, 5.682, 22.911], [6.24, 7.164, 14.465], [7.348, 5.51, 16.157], [2.486, 3.748, 14.71], [7.671, 6.72, 14.954], [1.975, 6.728, 14.982], [1.114, 7.337, 18.784], [0.502, 2.11, 12.843], [9.973, 5.327, 16.371], [3.553, 9.302, 15.257], [6.354, 10.549, 18.531], [2.66, 5.247, 15.72], [8.01, 5.293, 18.574], [8.152, 3.046, 16.211], [6.231, 10.486, 20.275], [5.778, 3.598, 17.605], [5.837, 10.046, 13.529], [7.432, 9.06, 17.206], [8.967, 4.29, 17.284], [4.746, 0.259, 14.87], [8.354, 8.135, 15.918], [3.473, 9.727, 18.856], [2.624, 6.732, 19.205], [4.692, 10.489, 21.158], [1.015, 0.217, 15.762], [3.368, 0.825, 18.26], [1.774, 1.304, 18.151], [0.381, 8.824, 13.826], [8.532, 5.832, 13.727], [9.979, 3.214, 18.367], [6.338, 7.697, 17.681], [9.659, 0.509, 21.396]]}, "notes_on_the_results": {"note": "This is one small cell. Its step scatters from cell to cell by 0.6 to 1.2 V, depending on the layer, so only the mean of many is a prediction. A state's shares are as the DFT code divides it among the atoms, and another division would give other shares. In 26 of the 107 cells in the mean, cutting 3 bonds or fewer would part the two films. The other 81 have a mean shift of −0.27 ± 0.08 V."}, "run_times": ["melt and quench of 2 cells with the learned potential PET-MAD, 64 runs (174 atoms): 2,150 to 5,982 s each on 4 vCPUs (AMD EPYC, Intel Xeon).", "r²SCAN relaxation, 128 runs (174 atoms): 134 to 1,128 s each on 16 vCPUs (AMD EPYC, Intel Xeon).", "HSE06 single point (174 atoms): 727 s on 16 vCPUs (AMD EPYC)."]}